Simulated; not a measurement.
{"formula": "BaI2", "space_group": "Pnma", "property": "refractive index and optical absorption", "method": {"name": "r²SCAN+rVV10 by independent particles, moved to HSE06's gap, without excitons, local fields, phonons or spin–orbit coupling", "program": "dft", "known_error": "In our tests on 54 crystals with direct gaps over 1.2 eV, it missed the refractive index measured below the gap by 3% on average, while Abbe numbers were about a quarter too high, and absorption near the edge was often only half the measured."}, "notes": ["If p, d or f levels of I form a band edge, spin–orbit coupling mixes them, which can brighten a weak or forbidden transition, though not one that parity forbids.", "The onsets rest on HSE06's gap, which is too narrow in such halides, and leave out excitons, which lower a real edge and so take back part of that error. In our tests on five, that gap lay from 1.5 eV under the measured edge of absorption to 0.3 above it.", "The remaining notes are on the crystal's structure and ground state.", "The gap of a halide in r²SCAN+rVV10 is typically 25 to 35% too narrow, by our tests.", "With spin–orbit coupling a gap in r²SCAN+rVV10 is usually too narrow, so it needn't be nearer the real one than the gap without."], "caution": "Some of these results are doubtful; see the notes after them.", "values": {"refractive_index_at_long_wavelengths": 2.04, "electronic_permittivity": 4.18, "refractive_index_at_589_nm": 2.11, "refractive_index_at_589_nm_by_polarisation": {"along a": 2.1, "along b": 2.11, "along c": 2.12}, "birefringence_at_long_wavelengths": 0.012, "birefringence_at_589_nm": 0.012, "abbe_number": 22, "onset_of_direct_absorption_at_1_per_μm_eV": 4.82, "onset_above_band_gap_eV": 0.63, "onset_of_direct_absorption_at_10_per_μm_eV": 5.16, "direct_absorption_at_589_nm_per_μm": 0, "efficiency_of_an_ideal_solar_cell_0.5_μm_thick_by_direct_absorption_percent": 0.0}, "structure": {"cell": {"a": 8.886, "b": 5.272, "c": 10.692}, "sites": [["Ba", "4c", 0.2493, 0.25, 0.1213], ["I", "4c", 0.027, 0.25, 0.8316], ["I", "4c", 0.1439, 0.25, 0.431]], "relaxed_in": "r²SCAN+rVV10", "starting_structure": "a measured one from the Crystallography Open Database"}, "ground_state": {"method": "r²SCAN+rVV10", "program": "dft", "energy_above_hull_meV_per_atom": 0, "magnetic_order": "none"}, "notes_on_the_results": {"notes": ["Every transition is moved up by 0.54 eV, which makes the least direct gap 4.19 eV, as in HSE06. That is also its band gap.", "The transition across r²SCAN+rVV10's least direct gap, at Γ, is forbidden or nearly so: its Kane energy 2|p|²/m is under 0.01 eV. The first transition at that point whose mean Kane energy is 1 eV or more lies 0.71 eV higher.", "Direct absorption that is under 1 per μm, but can still matter in a thick piece, begins at the least direct gap of 4.19 eV.", "The polarisations' onsets lie close together: their spread, from where one reaches 1 per μm to where all do, is 0.07 eV.", "Up to 11 eV, the mean ε₂, smoothed by 0.1 eV, has peaks of 10 at 6.5 eV and 4.4 at 8.6 eV.", "Spin–orbit coupling, which is left out, narrows the least direct gap by 0.35 eV, and may move the onsets by as much."]}, "run_times": {"this_property": ["HSE06 single point with band energies (12 atoms, 18 k-points, bands at 7 k-points): 21 s on 16 vCPUs (AMD EPYC).", "r²SCAN+rVV10 single point with independent-particle optics (12 atoms, 32 k-points, 191 bands, k·p interpolation between the k-points): 1.8 min on 4 vCPUs (AMD EPYC).", "r²SCAN+rVV10 single point with independent-particle optics (12 atoms, 32 k-points, 1 k-point for the optics, 58 empty bands): 53 s on 4 vCPUs (AMD EPYC).", "Together these used 16 vCPU-minutes."]}}